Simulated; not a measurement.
{"material": "amorphous SiO₂/largely crystalline HfO₂ with an oxide layer of 75% Ti and 25% Sr", "family": "dipole layers between amorphous silica and largely crystalline hafnia", "design": {"dopant": "Ti", "codopant": "Sr", "share": 25}, "added_cations_1e14_per_cm2": {"Sr": 1.81, "Ti": 5.44}, "method": "Learned potentials made this structure. NEP89 quenched the two films, and PET-MAD relaxed them, and then, with every mass set to 25 u, melted the middle of the stack at 5000 K, held it at 3200 K for 4.5 ps, cooled it to 1400 K in 9 ps and then to 100 K, and relaxed it. r²SCAN at 500 eV (PAW, Γ point, dipole correction) then relaxed it for up to 12 steps, towards 0.12 eV/Å. Atoms tagged 0 stayed where the potentials put them, and those tagged 2 moved as one body. The undoped stacks' and crystalline oxides' values were calculated beforehand in the DFT code, with the same PAW files. A threshold shift is the vacuum step of a blank, which is the same stack with a layer of HfO₂, less this stack's.", "check_against_measurements": "This method missed its check: for six elements, differences between mean shifts were 0.32 V off, where 0.25 was allowed and predicting no change gives 0.44. That supports a large change's direction, and not its size. The other quantities are unchecked. Measured with Sr alone, in other stacks: the most negative of five caps of unknown dose (Kirsch et al., Applied Physics Letters, 2008), whose shifts were 0.25 to 0.6 V in size (Sivasubramani et al., VLSI Symposium 2007). Measured with Ti alone, in other stacks: about +0.25 V for 1 nm of its oxide (Maeng et al., Applied Physics Letters 96, 082905, 2010).", "limits": "There is no silicon channel, gate metal or fixed charge, and the layer was put at the interface by hand. The potentials have no explicit long-range electrostatics. PET-MAD's energies favour large dipoles more than r²SCAN's do, so it probably exaggerates differences between layers. The slab's free faces can set its gap. The melt's height is fixed by an assumed volume for each oxide, which the added thickness mostly repeats.", "note": "This is one small glass. Its step scatters from glass to glass by 0.6 to 1.2 V, depending on the layer, so only the mean of many is a prediction. A state's shares are as the DFT code divides it among the atoms, and another division would give other shares.", "zero_of_the_shifts": "The blank only adds HfO₂ to HfO₂, which should shift nothing, yet its vacuum step lies 0.26 ± 0.05 V from that of the stack with no layer, for an unknown cause. So the zero of these shifts is unsure by about that much, and those from the blank were mostly more negative than the measured ones.", "threshold_shift_of_all_cells_V": {"mean": -0.443, "standard_error": 0.079, "cells": 128, "mean_from_the_stack_with_no_layer": -0.178}, "r2SCAN": {"vacuum_step_hafnia_less_silica_eV": -0.797, "slab_gap_eV": 3.292, "highest_filled_state_shares": {"Si": 0.0, "O": 0.95, "Hf": 0.03, "Sr": 0.01, "Ti": 0.02}, "lowest_empty_state_shares": {"Si": 0.01, "O": 0.19, "Hf": 0.01, "Sr": 0.0, "Ti": 0.78}, "threshold_shift_V": -0.682, "largest_force_left_eV_per_angstrom": 0.081, "dopants": {"Sr": {"effective_coordination_number": 6.71, "oxygen_bond_angstrom": 2.639, "share_of_its_oxygens_on_Si": 0.53, "share_of_its_oxygens_on_Hf": 0.4}, "Ti": {"effective_coordination_number": 4.58, "oxygen_bond_angstrom": 1.878, "share_of_its_oxygens_on_Si": 0.33, "share_of_its_oxygens_on_Hf": 0.58}}, "Si_O_Si_bridges": 43, "oxygens_on_one_Si": 10, "O_O_bonds": 0}, "structure_from_the_learned_potentials": {"cell_angstrom": [10.5, 10.5, 29.0], "elements": "Si O Si O O O O O O Si O O Si O O O Si O O O Si O O O Si O O O O O Si O Si Si Si Si Si Si O O O O O Si Si O O O Si O O Si O Si Si O O Si O Si O O O O Si O O O O O Si O O Hf O O O O O O O O Hf Hf O Hf O O Hf O O O O O O O O O Hf Hf Hf Hf Hf Hf Hf O Hf O O O O O Hf Hf Hf Hf O O O Hf O O O Hf O O O Hf O O O O O Hf Hf O O O O Hf O Hf O O Sr O O O Ti O O Sr O O O O O O Ti Ti Ti O O Ti Ti O", "tags": "0010100110000100011111110000010100001110001101101101011001100100011011102112212211121121212121122212121112211112112122112222112222121221121212211111111111111111111111", "positions_angstrom": [[4.132, 8.754, 5.937], [2.688, 8.373, 5.235], [9.75, 8.684, 13.034], [7.721, 10.191, 6.298], [8.255, 8.781, 12.315], [3.812, 10.216, 6.545], [1.936, 1.716, 6.056], [2.766, 1.333, 11.004], [5.996, 8.485, 10.96], [5.612, 3.394, 6.649], [0.353, 2.418, 8.145], [10.269, 0.332, 6.652], [8.254, 7.881, 8.473], [9.316, 3.023, 10.279], [8.756, 3.938, 7.908], [3.432, 5.638, 8.355], [9.342, 2.672, 8.739], [4.15, 9.963, 9.844], [3.688, 8.641, 12.172], [6.107, 4.366, 10.69], [4.415, 8.653, 10.725], [3.595, 3.736, 10.394], [6.649, 4.207, 13.268], [1.342, 6.47, 9.994], [0.407, 1.832, 6.607], [3.043, 1.366, 8.325], [9.001, 9.326, 8.455], [4.945, 4.82, 6.226], [0.233, 7.231, 5.557], [0.101, 7.804, 11.965], [9.237, 6.753, 5.995], [3.71, 7.548, 9.83], [8.638, 3.799, 6.281], [2.546, 6.866, 8.98], [3.883, 5.871, 6.8], [1.753, 7.31, 6.083], [0.778, 6.407, 11.524], [6.088, 5.184, 12.112], [5.155, 1.802, 10.044], [9.83, 2.774, 5.78], [2.514, 5.866, 5.905], [5.71, 3.415, 8.253], [9.096, 3.087, 12.764], [10.035, 3.651, 11.583], [7.04, 8.724, 6.079], [7.185, 6.419, 12.195], [10.496, 10.042, 13.435], [8.46, 1.379, 8.261], [5.144, 3.416, 9.8], [7.073, 1.738, 14.016], [4.424, 7.41, 6.825], [7.395, 7.8, 11.36], [5.634, 8.903, 5.275], [2.725, 3.359, 14.527], [7.792, 3.145, 13.777], [9.16, 6.843, 7.618], [8.917, 5.226, 5.568], [3.772, 0.994, 9.748], [8.106, 7.377, 9.975], [3.354, 1.25, 6.756], [6.888, 8.104, 7.601], [10.106, 5.272, 11.611], [7.098, 3.296, 5.984], [4.581, 2.198, 6.245], [8.854, 0.055, 7.411], [1.097, 3.218, 11.507], [4.677, 5.875, 12.388], [1.863, 7.658, 7.702], [2.905, 2.099, 15.523], [3.224, 2.92, 13.007], [2.67, 2.916, 11.471], [8.114, 7.74, 5.332], [9.157, 1.549, 23.71], [6.711, 1.762, 18.515], [0.11, 4.736, 19.46], [6.348, 1.546, 23.761], [9.158, 5.051, 23.708], [8.018, 8.401, 20.006], [1.418, 3.298, 21.949], [3.913, 8.547, 23.712], [2.476, 8.329, 17.021], [0.828, 6.877, 18.513], [6.61, 0.263, 15.381], [10.452, 10.296, 23.337], [10.423, 1.384, 19.106], [3.832, 3.206, 19.659], [3.908, 1.554, 23.706], [8.172, 5.097, 20.135], [7.785, 1.548, 22.238], [4.877, 7.507, 17.206], [3.949, 6.797, 21.752], [1.001, 0.382, 15.677], [9.164, 8.549, 23.711], [5.098, 8.971, 19.219], [0.015, 8.716, 19.905], [3.905, 5.051, 23.712], [6.347, 5.047, 23.762], [3.943, 3.304, 21.752], [7.02, 5.055, 18.449], [5.202, 6.798, 23.337], [6.746, 8.384, 18.208], [2.537, 5.049, 22.236], [9.495, 3.078, 19.643], [9.534, 6.851, 19.641], [3.946, 6.942, 19.252], [6.668, 3.298, 21.948], [10.455, 6.798, 23.333], [0.292, 5.496, 16.274], [7.547, 10.332, 18.38], [8.046, 1.568, 20.171], [2.605, 3.196, 18.076], [9.194, 3.297, 21.754], [1.394, 4.95, 17.932], [1.697, 1.567, 17.115], [7.785, 5.048, 22.237], [3.711, 10.346, 19.687], [9.197, 10.296, 21.753], [1.098, 5.048, 23.759], [4.622, 10.024, 15.141], [9.245, 10.248, 19.529], [1.098, 1.547, 23.765], [6.354, 8.549, 23.763], [6.671, 10.297, 21.945], [5.198, 3.298, 23.335], [5.842, 6.447, 19.29], [10.217, 9.412, 17.49], [6.673, 6.799, 21.951], [5.205, 10.296, 23.336], [1.421, 10.298, 21.949], [3.948, 10.295, 21.754], [2.633, 8.211, 14.44], [9.198, 6.799, 21.751], [5.05, 1.332, 19.492], [2.54, 8.549, 22.237], [2.534, 1.548, 22.238], [2.688, 1.608, 20.237], [3.001, 5.107, 20.039], [1.424, 6.8, 21.943], [8.216, 6.752, 17.974], [10.448, 3.297, 23.338], [2.341, 0.023, 18.21], [7.79, 8.548, 22.238], [1.105, 8.546, 23.76], [2.684, 8.49, 19.977], [7.611, 6.703, 15.115], [8.141, 3.281, 18.167], [9.505, 8.102, 14.554], [8.491, 3.954, 15.05], [3.908, 8.497, 15.8], [3.503, 4.653, 15.083], [5.633, 3.651, 18.89], [2.419, 0.08, 13.614], [6.182, 5.173, 16.529], [1.998, 6.13, 12.552], [8.662, 0.346, 15.6], [6.061, 1.49, 16.71], [0.294, 3.096, 17.06], [4.736, 6.994, 14.789], [4.532, 5.739, 16.213], [10.283, 3.988, 15.549], [10.022, 9.812, 15.531], [1.111, 3.606, 14.366], [3.286, 5.737, 17.639], [1.261, 8.712, 18.301], [3.439, 7.062, 13.214], [6.927, 8.861, 16.227]]}, "structure_after_r2SCAN": {"cell_angstrom": [10.5, 10.5, 29.0], "elements": "Si O Si O O O O O O Si O O Si O O O Si O O O Si O O O Si O O O O O Si O Si Si Si Si Si Si O O O O O Si Si O O O Si O O Si O Si Si O O Si O Si O O O O Si O O O O O Si O O Hf O O O O O O O O Hf Hf O Hf O O Hf O O O O O O O O O Hf Hf Hf Hf Hf Hf Hf O Hf O O O O O Hf Hf Hf Hf O O O Hf O O O Hf O O O Hf O O O O O Hf Hf O O O O Hf O Hf O O Sr O O O Ti O O Sr O O O O O O Ti Ti Ti O O Ti Ti O", "tags": "0010100110000100011111110000010100001110001101101101011001100100011011102112212211121121212121122212121112211112112122112222112222121221121212211111111111111111111111", "positions_angstrom": [[4.132, 8.754, 5.937], [2.688, 8.373, 5.235], [9.788, 8.717, 12.97], [7.721, 10.191, 6.298], [8.267, 8.803, 12.291], [3.812, 10.216, 6.545], [1.936, 1.716, 6.056], [2.741, 1.299, 10.949], [5.994, 8.5, 10.968], [5.612, 3.394, 6.649], [0.353, 2.418, 8.145], [10.269, 0.332, 6.652], [8.254, 7.881, 8.473], [9.305, 3.025, 10.272], [8.756, 3.938, 7.908], [3.432, 5.638, 8.355], [9.342, 2.672, 8.739], [4.169, 9.949, 9.83], [3.684, 8.627, 12.181], [6.125, 4.357, 10.659], [4.409, 8.648, 10.731], [3.598, 3.708, 10.358], [6.643, 4.226, 13.229], [1.345, 6.444, 9.977], [0.407, 1.832, 6.607], [3.043, 1.366, 8.325], [9.001, 9.326, 8.455], [4.945, 4.82, 6.226], [0.233, 7.231, 5.557], [0.104, 7.823, 11.89], [9.237, 6.753, 5.995], [3.707, 7.547, 9.83], [8.638, 3.799, 6.281], [2.546, 6.866, 8.98], [3.883, 5.871, 6.8], [1.753, 7.31, 6.083], [0.779, 6.409, 11.503], [6.084, 5.194, 12.067], [5.164, 1.786, 10.042], [9.83, 2.774, 5.78], [2.514, 5.866, 5.905], [5.71, 3.415, 8.253], [9.122, 3.094, 12.74], [10.048, 3.659, 11.556], [7.04, 8.724, 6.079], [7.179, 6.432, 12.174], [10.541, 10.07, 13.361], [8.46, 1.379, 8.261], [5.148, 3.4, 9.792], [7.119, 1.781, 13.959], [4.424, 7.41, 6.825], [7.395, 7.817, 11.351], [5.634, 8.903, 5.275], [2.735, 3.323, 14.433], [7.819, 3.2, 13.74], [9.16, 6.843, 7.618], [8.917, 5.226, 5.568], [3.782, 0.976, 9.734], [8.099, 7.377, 9.97], [3.354, 1.25, 6.756], [6.888, 8.104, 7.601], [10.105, 5.28, 11.601], [7.098, 3.296, 5.984], [4.581, 2.198, 6.245], [8.854, 0.055, 7.411], [1.103, 3.229, 11.435], [4.656, 5.873, 12.276], [1.863, 7.658, 7.702], [2.84, 2.092, 15.457], [3.23, 2.819, 12.936], [2.66, 2.876, 11.414], [8.114, 7.74, 5.332], [9.303, 1.577, 23.541], [6.805, 1.797, 18.387], [0.211, 4.801, 19.306], [6.494, 1.575, 23.592], [9.304, 5.08, 23.539], [8.186, 8.426, 19.815], [1.564, 3.326, 21.78], [4.059, 8.576, 23.542], [2.931, 8.244, 17.286], [0.934, 6.917, 18.332], [6.7, 0.281, 15.282], [10.598, 10.324, 23.168], [10.541, 1.442, 18.829], [3.917, 3.26, 19.501], [4.054, 1.582, 23.537], [8.292, 5.119, 19.957], [7.931, 1.577, 22.069], [5.194, 7.369, 16.966], [4.095, 6.825, 21.583], [1.052, 0.332, 15.652], [9.31, 8.578, 23.542], [5.17, 9.018, 18.904], [0.18, 8.742, 19.807], [4.051, 5.08, 23.543], [6.493, 5.075, 23.593], [4.089, 3.333, 21.583], [7.072, 5.097, 18.308], [5.348, 6.826, 23.168], [6.898, 8.401, 18.056], [2.683, 5.077, 22.067], [9.588, 3.145, 19.453], [9.654, 6.834, 19.471], [4.04, 7.069, 18.899], [6.814, 3.327, 21.779], [10.601, 6.826, 23.164], [0.464, 5.588, 16.1], [7.649, 10.364, 18.261], [8.217, 1.593, 19.994], [2.652, 3.188, 17.937], [9.34, 3.325, 21.585], [1.527, 4.977, 17.782], [1.606, 1.587, 17.129], [7.931, 5.077, 22.068], [3.819, 10.384, 19.525], [9.343, 10.325, 21.584], [1.244, 5.077, 23.59], [4.734, 9.97, 15.062], [9.359, 10.278, 19.359], [1.244, 1.575, 23.596], [6.5, 8.578, 23.594], [6.817, 10.325, 21.776], [5.344, 3.327, 23.166], [5.935, 6.511, 19.14], [10.283, 9.411, 17.439], [6.819, 6.828, 21.782], [5.351, 10.325, 23.167], [1.567, 10.327, 21.78], [4.094, 10.323, 21.585], [2.701, 8.139, 14.531], [9.344, 6.828, 21.582], [5.164, 1.358, 19.375], [2.686, 8.578, 22.068], [2.68, 1.577, 22.069], [2.791, 1.637, 20.06], [3.073, 5.148, 19.808], [1.57, 6.828, 21.774], [8.33, 6.742, 17.795], [10.594, 3.325, 23.168], [2.353, 0.016, 18.112], [7.936, 8.577, 22.07], [1.251, 8.575, 23.591], [2.806, 8.534, 19.877], [7.675, 6.7, 15.012], [8.213, 3.32, 18.018], [9.562, 8.125, 14.484], [8.528, 4.06, 14.966], [4.067, 8.437, 15.766], [3.575, 4.622, 14.87], [5.722, 3.673, 18.755], [2.495, 0.074, 13.653], [6.303, 5.042, 16.359], [1.978, 6.144, 12.552], [8.758, 0.455, 15.55], [6.102, 1.471, 16.613], [0.326, 3.23, 16.95], [4.849, 6.964, 14.626], [4.674, 5.635, 16.001], [10.351, 4.102, 15.42], [10.049, 9.829, 15.472], [1.137, 3.635, 14.236], [3.434, 5.684, 17.392], [1.364, 8.743, 18.297], [3.458, 7.029, 13.197], [7.108, 8.899, 16.09]]}, "run_times": ["melt and quench of 2 cells with the learned potential PET-MAD, 64 runs (166 atoms): 2,059 to 6,243 s each on 4 vCPUs (AMD EPYC, Intel Xeon).", "r²SCAN relaxation, 128 runs (166 atoms): 95 to 902 s each on 16 vCPUs (AMD EPYC, Intel Xeon).", "HSE06 single point, 4 runs (166 atoms): 474 to 616 s each on 16 vCPUs (AMD EPYC)."]}